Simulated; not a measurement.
{"formula": "Sr6Pd2Au", "space_group": "P-31m", "property": "Mössbauer parameters", "of": {"nucleus": "197Au"}, "method": {"name": "r²SCAN", "program": "dft", "known_error": "Those of linear gold(I) were 11 to 38% too small, and those of square-planar gold(III) up to 1.9 mm/s off, most of all where the measured one is near zero."}, "notes": ["Spin–orbit coupling is left out, which can move the gradients at and beside Au. In our tests it moved some heavy elements' by next to nothing, and Bi's in Bi₂Se₃ by over half.", "The line was fitted to shifts from −1.47 to +2.45 mm/s, so one outside that range may be further off."], "caution": "Some of these results are doubtful; see the notes after them.", "structure": {"cell": {"a": 7.541, "c": 7.219}, "sites": [["Sr", "6k", 0.3369, 0, 0.2401], ["Pd", "2c", "1/3", "2/3", 0], ["Au", "1b", 0, 0, 0.5]], "relaxed_in": "r²SCAN", "starting_structure": "a calculated one from the Alexandria database"}, "values": {"sites": {"Au": {"isomer_shift_mm_per_s": null, "quadrupole_splitting_mm_per_s": 0.03}}}, "ground_state": {"method": "r²SCAN", "program": "dft", "energy_above_hull_meV_per_atom": 24, "magnetic_order": "none"}, "notes_on_the_results": {"notes": ["The parameters are for atoms at rest. Velocities are for the γ ray of 77.3 keV. The splitting has the sign of eQVzz, for the ground level's tabulated quadrupole moment Q of +547 mb (Stone, IAEA, INDC(NDS)-0833, 2021).", "At Au the isomer shift comes out as +8.22 mm/s.", "At Au, a coarser mesh of k-points changes the quadrupole splitting by 0.01 mm/s.", "So its gradient, in 10²¹ V/m², isn't given as a value: Vzz = +0.24 along c and η = 0.", "By Löwdin's projections in the DFT code, Au's d orbitals hold 9.69 electrons, and dxy + dx²−y² − (dxz + dyz)/2 − dz² is +0.01, with z along the axis of Vzz. These counts move charge from anions to cations, so they compare only between sites with like neighbours, and to about 0.03 electron. A positive imbalance makes Vzz more positive, but uneven p orbitals, which aren't counted, often outweigh it.", "The isomer shift is against a source in Pt, from the density at the nucleus by a straight line that is fitted to the measured shifts of 12 sites. It misses those by nearly a fifth of their range, so the shift isn't given as a value."]}, "run_times": {"this_property": ["r²SCAN single point with electric field gradients (9 atoms, 1,200 k-points): 2.7 min on 4 vCPUs (Intel Xeon).", "r²SCAN single point with electric field gradients on a coarser k-mesh as a check (9 atoms, 9×9×9 k-mesh): 81 s on 4 vCPUs (Intel Xeon).", "r²SCAN single point (9 atoms, 7×7×7 k-mesh): 35 s on 4 vCPUs (AMD EPYC).", "Together these used 18 vCPU-minutes."]}}